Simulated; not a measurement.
{"title": "A matched pair for the selective deposition of HfO₂: HfCl₄, with BuPO₃H₂ as the inhibitor, on oxidised Cu and on SiO₂", "precursor": "HfCl₄ [hafnium tetrachloride]", "inhibitor": "BuPO₃H₂ [butylphosphonic acid]", "co-reactant": "H₂O [water]", "series": ["Selective deposition: HfCl₄ [hafnium tetrachloride], after BuPO₃H₂ [butylphosphonic acid], on two surfaces. The first is each member in turn, and the second is amorphous SiO₂ with 4.1 OH per nm²", "Selective deposition: HfCl₄ [hafnium tetrachloride], after each inhibitor, on two surfaces. The first is Cu₂O(100) with 5.6 bridging OH per nm² (a model of copper's native oxide), and the second is amorphous SiO₂ with 4.1 OH per nm²"], "method": "Plane-wave PAW DFT, on periodic slabs. Learned potentials quenched any glass and proposed the poses and paths, and r²SCAN+rVV10 refined the lowest, so it gives the structures, bond lengths and charges. The other functionals' energies are single points on those structures, with hybrids only where the slab has a gap. A lower pose or path may exist, and only a few sorts of first reaction were searched. On a layer those were up to three sorts at what is left of the surface, and one attack on the inhibitor.", "known_errors": "Such calculations failed our test of whether they predict a measured selectivity. A kinetic rule, which we fixed beforehand, turned their energies into a call of growth on one surface, on the other, or with no selectivity. It was right for 22 of 50 published cases (44%), where always saying “no selectivity” is right for 25. Of the 25 selective cases it got 6 and had 3 backwards, and it called 9 of the other 25 selective. Where all the functionals agreed it was right for 19 of 38. On 24 further cases it got 11, as does that same guess. This tests the slabs, the energies and that rule together, and says nothing of any one energy's accuracy. The simpler comparisons of rates that are given here weren't tested themselves, and neither they nor the methods' agreement should be read as a forecast of whether or where a film grows. Each surface is one small, ideal patch, which is taken to stay as it is. A rate is that of the most reactive site that was found, however scarce, so a face with few such sites can seem as reactive as one with many. Steps, grain boundaries, dirt, later reactions, the precursor's decomposition in the gas and the growth of nuclei are left out, so a ratio of first steps' rates isn't a film's selectivity. This method's transition states missed our check against measurements: r²SCAN+rVV10 put 18 of 19, mostly of small molecules on silicon and metals, lower against the gas than experiments do, and was off by 0.38 eV on average (76% of their mean size, or 3.7 decades in a rate at 250 °C), and rev-vdW-DF2 by 0.30 eV (59%). A second check judged r²SCAN+rVV10's mean errors by pass marks that we fixed beforehand. Its measurements are mostly of small molecules, and its desorptions mostly of weakly bound ones, near 200 K. The 55 free-energy barriers to desorption from metals were 22% off, mostly too high, which passes, but is no better than guessing one value for all (rev-vdW-DF2 was 30% off, mostly too low, and misses). Without Au and Ag r²SCAN+rVV10's error is 32%, which would miss. The 31 on bare oxides and graphite were 18% off, which passes (rev-vdW-DF2 was 29% off, and misses). The 20 prefactors of desorption were 1.5 decades off, mostly too high, which only just passes, but is no better than guessing one value for all. The 16 free-energy barriers to a first reaction on metals were 26% off, mostly too low, which misses (rev-vdW-DF2 was 26% off, mostly too low, and misses). The 14 free-energy barriers to a layer's decomposition on metals were 51% off, mostly too high, which misses, and is no better than guessing one value for all (rev-vdW-DF2 was 50% off, and misses). The worst was four times too high, in a perfect layer that left its fragments no free site, and 3 more layers gave no value. The 10 chances that a precursor reacts at a collision were 4.2 decades off, too high in 8, which misses, and is no better than guessing one value for all (rev-vdW-DF2 was 4.0 decades off, too high in 8, and misses). About half of those references are our estimates from the dose that saturates a face, whereas the calculation is for its best site. The 12 chances that H₂ or CH₄ reacts at a collision with a metal were 1.6 decades off, too high in 12, which passes (rev-vdW-DF2 was 1.0 decades off, too high in 10, and passes). The 43 full layers' densities were 27% off, which misses. On metals the outcome was right for 42 of 43 molecules that react on heating, and 18 of 27 that leave whole, which misses. Another 5 of its slowest cases hadn't ended. No rate was checked for a precursor of Mo, Ru or Hf, on a native oxide, or for any precursor on a layer. The SiO₂ slab isn't in its lowest form. The values here count from the slab as it was prepared, unless they say otherwise.", "definitions": "Energies are electronic ones, in eV, with no zero-point term. A binding energy, a top and a reaction energy count from the surface and the molecule apart, and are negative where they lie lower. A reaction's top is its highest saddle, or what stands in for one, and its products may lie higher still. Its barrier is that top above the whole molecule's bound state, as it's given. No barrier was searched between that state and the gas or a path's start, so the desorption barrier is taken as the binding's size. A reaction's values are those of the site where its path was followed, and its product may lie lower at another. A table of the fastest reaction's rates takes each method's own fastest at each temperature. But on a layer each reaction's way in from the gas was followed too, and gives the top where it's the harder step. A layer's loss counts from the intact layer, with any co-reactant apart. It's that of one of the better-held molecules, so a weaker one may go sooner, and the last ones later. A method that has no value for it is given r²SCAN+rVV10's in the fates. Those and the uptakes are a freshly dosed layer's, before any co-reactant. A star marks what is bound to the surface, and ·H a molecule or ligand that has taken up a hydrogen.", "rates": {"about": "Rates are by transition-state theory, from each named method's energies on r²SCAN+rVV10's structures, with a value for each temperature. The spread is the range of the methods' logarithms. rev-vdW-DF2 and optB88-vdW are close kin, so their agreement shows little. Gases are ideal, with their translation, rigid rotation, symmetry number and spin. Calculated vibrations are r²SCAN+rVV10's harmonic ones, of the whole molecule and of the surface's light atoms that it engages. A small imaginary one counts as real, and any under 50 cm⁻¹ is raised to that. Vibrations from the clean face are r²SCAN+rVV10's harmonic ones for the same sort of state without the inhibitor, so they leave out any entropy that crowding takes. Estimated vibrations come from a rule of ours, which turns a gas's rigid motions into soft vibrations and is fitted to calculated ones, so their prefactors are only typical ones. On 919 calculated states, most of them outside that fit, it misses the free energy's thermal part by 12% on average (about 13-fold in a rate at 280 °C), and by far more with bulky ligands, so it's shifted to match a like calculated state where there is one. Every site is taken to cover 0.2 nm², to match the calculated one, to ignore its neighbours and to trap each molecule that strikes it while it's empty. Desorption follows from that by detailed balance. “At once” marks a constant over kT/h, about 10¹³ s⁻¹, where this theory fails and no spread is given. A reaction's rate is how fast an unreacted site is converted for good, if that were its only reaction. A product can fall back until its by-product leaves, or until a further step uses it up, which is assumed to take a second. Only the time that a site spends unreacted is counted, so a rate can exceed that step's. A layer's group that leaves as a molecule counts as lost only once it's in the gas. The rate includes the wait for a molecule, so it can't exceed the collisions, and methods that all reach that limit may still differ on the barrier. Tunnelling, other conformers and a weakly bound molecule's free gliding are left out, so the spread isn't the whole error. These are single steps on an ideal face, and not rates of growth.", "celsius": [150, 250, 350], "pressures_Pa": {"precursor": 10, "inhibitor": 100, "co-reactant": 100}}, "surfaces": {"oxidised Cu": {"is": "Cu₂O(100) with 5.6 bridging OH per nm² (a model of copper's native oxide)", "note": "A real native oxide is disordered, can have Cu(II) at its top, and has the metal beneath it. This slab has none of those, and no Cu that lacks a bond.", "slab's_band_edges_from_the_vacuum_eV": {"r²SCAN+rVV10": {"highest_filled": -4.15, "lowest_empty": -3.0}, "HSE06-D3(BJ)": {"highest_filled": -4.9, "lowest_empty": -2.5}}}, "SiO₂": {"is": "amorphous SiO₂ with 4.1 OH per nm²", "note": "This is one patch of 1.5 nm² of one glass, whose sites differ from each other and from other patches'. It has strained small rings, and hollows about 5 Å deep.", "slab's_band_edges_from_the_vacuum_eV": {"r²SCAN+rVV10": {"highest_filled": -8.15, "lowest_empty": -1.93}, "HSE06-D3(BJ)": {"highest_filled": -9.09, "lowest_empty": -1.75}}}}, "precursor_on_the_clean_surfaces": {"oxidised Cu": {"whole_molecule": {"held_by": "2 bonds between its Hf and the face's O and 2 hydrogen bonds between its Cl and the face's H", "shortest_distances_Å": {"its Hf to the face's O": 2.3, "its Cl to the face's H": 2.31}, "its_most_stretched_bond": "Hf–Cl, by 6%", "bader_charge_of_the_bound_molecule_e": -0.11, "binding_energy_eV": {"r²SCAN+rVV10": -1.81, "rev-vdW-DF2": -1.35, "optB88-vdW": -1.54, "HSE06-D3(BJ)": -1.92, "spread": "0.57 eV (31%)"}, "vibrations": "calculated", "desorption": {"log10_prefactor_per_second_at_250_C": 17.1, "log10_rate_constant_per_second": {"r²SCAN+rVV10": [-3.2, 0.7, 3.3], "rev-vdW-DF2": [2.3, 5.2, 7.1], "optB88-vdW": [0.0, 3.3, 5.5], "HSE06-D3(BJ)": [-4.5, -0.3, 2.5], "spread": [6.8, 5.5, 4.6]}}}, "fastest_reaction_by_r²SCAN+rVV10_at_250_C": {"equation": "O–H* + HfCl₄ → O–HfCl₃* + HCl", "sort": "exchange of its Cl with the face's O–H", "lengths_at_its_top_Å": {"O–H, parting": 1.74, "H–Cl, forming": 1.33, "Hf–O, forming": 2.01}, "reaction_energy_with_the_by_product_in_the_gas_eV": {"r²SCAN+rVV10": -0.87, "rev-vdW-DF2": -0.58, "optB88-vdW": -0.71, "HSE06-D3(BJ)": -0.97, "spread": "0.39 eV (45%)"}, "desorption_barrier_of_the_by_product_eV": "The products lie under 0.1 eV higher apart than where the path ended, which may be a strained state.", "vibrations": "calculated and estimated", "log10_prefactor_per_second_at_250_C": 13.2}, "other_reactions": [{"equation": "HfCl₄ → HfCl₃* + Cl*, with one of the face's OH pulled off it and onto the Hf", "r²SCAN+rVV10": {"reaction_energy_eV": -2.0}, "notes_on_the_results": {"doubts": ["At 250 °C its product mostly falls back.", "A path with a saddle 0.17 eV lower was passed over, for its poorer product or its other stages."]}}]}, "SiO₂": {"whole_molecule": {"held_by": "2 bonds between its Hf and the face's O and 2 hydrogen bonds between its Cl and the face's H", "shortest_distances_Å": {"its Hf to the face's O": 2.32, "its Cl to the face's H": 2.36}, "its_most_stretched_bond": "Hf–Cl, by 6%", "bader_charge_of_the_bound_molecule_e": -0.04, "binding_energy_eV": {"r²SCAN+rVV10": -1.32, "rev-vdW-DF2": -1.03, "optB88-vdW": -1.28, "HSE06-D3(BJ)": -1.36, "ωB97M-V": -1.44, "spread": "0.41 eV (31%)"}, "vibrations": "calculated", "desorption": {"log10_prefactor_per_second_at_250_C": 17.4, "log10_rate_constant_per_second": {"r²SCAN+rVV10": [3.0, 5.7, 7.6], "rev-vdW-DF2": [6.4, 8.5, 9.9], "optB88-vdW": [3.5, 6.2, 8.0], "HSE06-D3(BJ)": [2.5, 5.4, 7.3], "ωB97M-V": [1.6, 4.6, 6.7], "spread": [4.8, 3.9, 3.2]}}}, "fastest_reaction_by_r²SCAN+rVV10_at_250_C": {"equation": "O–H* + HfCl₄ → O–HfCl₃* + HCl", "sort": "exchange of its Cl with the face's O–H", "lengths_at_its_top_Å": {"O–H, parting": 1.39, "H–Cl, forming": 1.43, "Hf–O, forming": 2.1}, "reaction_energy_with_the_by_product_in_the_gas_eV": {"r²SCAN+rVV10": -0.56, "rev-vdW-DF2": -0.43, "optB88-vdW": -0.59, "HSE06-D3(BJ)": -0.66, "ωB97M-V": -0.67, "spread": "0.24 eV (43%)"}, "desorption_barrier_of_the_by_product_eV": {"r²SCAN+rVV10": 0.5, "rev-vdW-DF2": 0.4, "optB88-vdW": 0.49, "HSE06-D3(BJ)": 0.43, "ωB97M-V": 0.49, "spread": "0.10 eV (20%)"}, "vibrations": "calculated", "log10_prefactor_per_second_at_250_C": 12.5}}}, "inhibitor_on_the_clean_surfaces": {"oxidised Cu": {"whole_molecule": {"held_by": "2 hydrogen bonds between its H and the face's O and 1 hydrogen bond between its O and the face's H", "shortest_distances_Å": {"its H to the face's O": 1.61, "its O to the face's H": 1.75}, "its_most_stretched_bond": "O–H, by 4%", "bader_charge_of_the_bound_molecule_e": -0.05, "binding_energy_eV": {"r²SCAN+rVV10": -1.66, "rev-vdW-DF2": -1.38, "optB88-vdW": -1.58, "HSE06-D3(BJ)": -1.69, "spread": "0.31 eV (19%)"}, "vibrations": "calculated", "desorption": {"log10_prefactor_per_second_at_250_C": 20.7, "log10_rate_constant_per_second": {"r²SCAN+rVV10": [1.7, 5.3, 7.8], "rev-vdW-DF2": [5.0, 8.0, 10.0], "optB88-vdW": [2.6, 6.1, 8.4], "HSE06-D3(BJ)": [1.4, 5.1, 7.6], "spread": [3.6, 2.9, 2.4]}}}, "fastest_reaction_by_r²SCAN+rVV10_at_250_C": {"equation": "OH* + BuPO₃H₂ → O₂P(OH)Bu* + H₂O", "sort": "condensation of its O–H with the face's O–H group", "lengths_at_its_top_Å": {"O–H, parting": 1.17, "H–O, forming": 1.25, "Cu–O, forming": 1.89}, "reaction_energy_with_the_by_product_in_the_gas_eV": {"r²SCAN+rVV10": -1.03, "rev-vdW-DF2": -0.78, "optB88-vdW": -0.97, "HSE06-D3(BJ)": -1.16, "spread": "0.38 eV (37%)"}, "the_same_with_the_product_settled_to_a_lower_form_which_the_rates_do_not_use_eV": {"r²SCAN+rVV10": -1.22, "rev-vdW-DF2": -0.98, "optB88-vdW": -1.17, "HSE06-D3(BJ)": -1.34, "spread": "0.36 eV (30%)"}, "vibrations": "calculated", "log10_prefactor_per_second_at_250_C": 12.9}, "other_reactions": [{"equation": "BuPO₃H₂ → O₂P(OH)Bu* + H*, by O–H scission", "r²SCAN+rVV10": {"reaction_energy_eV": -1.72}, "notes_on_the_results": {"doubts": ["At 250 °C its product mostly falls back.", "A path with a saddle 0.14 eV lower was passed over, for its poorer product or its other stages."]}}]}, "SiO₂": {"whole_molecule": {"held_by": "2 hydrogen bonds between its O and the face's H and 2 hydrogen bonds between its H and the face's O", "shortest_distances_Å": {"its O to the face's H": 1.61, "its H to the face's O": 1.77}, "bader_charge_of_the_bound_molecule_e": 0.02, "binding_energy_eV": {"r²SCAN+rVV10": -1.62, "rev-vdW-DF2": -1.52, "optB88-vdW": -1.73, "HSE06-D3(BJ)": -1.7, "ωB97M-V": -1.57, "spread": "0.21 eV (13%)"}, "vibrations": "calculated", "desorption": {"log10_prefactor_per_second_at_250_C": 20.7, "log10_rate_constant_per_second": {"r²SCAN+rVV10": [2.3, 5.8, 8.2], "rev-vdW-DF2": [3.5, 6.8, 9.0], "optB88-vdW": [1.0, 4.8, 7.3], "HSE06-D3(BJ)": [1.3, 5.0, 7.5], "ωB97M-V": [2.9, 6.3, 8.6], "spread": [2.5, 2.0, 1.7]}}}, "fastest_reaction_by_r²SCAN+rVV10_at_250_C": {"equation": "OH* + BuPO₃H₂ → O₂P(OH)Bu* + H₂O", "sort": "condensation of its O–H with the face's O–H group", "lengths_at_its_top_Å": {"O–H, parting": 1.57, "Si–O, parting": 2.0, "H–O, forming": 1.0, "Si–O, forming": 1.71}, "reaction_energy_with_the_by_product_in_the_gas_eV": {"r²SCAN+rVV10": -0.85, "rev-vdW-DF2": -0.8, "optB88-vdW": -0.96, "HSE06-D3(BJ)": -0.97, "ωB97M-V": -0.88, "spread": "0.17 eV (20%)"}, "the_same_with_the_product_settled_to_a_lower_form_which_the_rates_do_not_use_eV": {"r²SCAN+rVV10": -1.06, "rev-vdW-DF2": -1.01, "optB88-vdW": -1.19, "HSE06-D3(BJ)": -1.18, "ωB97M-V": -1.04, "spread": "0.18 eV (17%)"}, "vibrations": "calculated", "log10_prefactor_per_second_at_250_C": 12.1}, "other_reactions": [{"equation": "BuPO₃H₂ → O₂P(OH)Bu* + H*, by O–H scission, opening one of the face's Si–O bonds", "doubts": ["Some of these results are doubtful; see the notes after them."], "r²SCAN+rVV10": {"reaction_energy_eV": -1.45}, "notes_on_the_results": {"doubts": ["At 250 °C its product mostly falls back.", "Its top has no imaginary vibration among the atoms that were moved, so it's very flat, or needs more of the face to move.", "Its reaction energy is that of a lower form of the product, to which no way was calculated."]}}]}}, "inhibitor_layers": {"oxidised Cu": {"form": "a layer of PC₄H₁₀O₃ from BuPO₃H₂, held by O–Cu bonds, in place of some of the face's OH (BuPO₃H₂ + OH* → PC₄H₁₀O₃* + H₂O)", "molecules_in_the_cell": 8, "molecules_per_nm2": 5.6, "height_Å": 7.0, "bonds_to_the_face": {"O–Cu": {"for_each_molecule": 2.0, "mean_Å": 1.93}}, "share_of_the_face_hidden_from_above": 1.0, "widest_opening_from_above_Å": 0.0, "widest_opening_with_one_missing_Å": 1.3, "loss_by_H₂O": {"equation": "C₄H₁₀O₃P* + H₂O → BuPO₃H₂ + OH*", "doubts": ["Some of these results are doubtful; see the notes after them."], "vibrations": "calculated", "notes_on_the_results": {"doubts": ["A stretch of its way has no located saddle, and a higher one may lie there."]}}}, "SiO₂": {"form": "a layer of PC₄H₁₀O₃ from BuPO₃H₂, held by O–Si bonds, in place of some of the face's OH (BuPO₃H₂ + OH* → PC₄H₁₀O₃* + H₂O)", "molecules_in_the_cell": 5, "molecules_per_nm2": 3.4, "height_Å": 6.0, "bonds_to_the_face": {"O–Si": {"for_each_molecule": 1.0, "mean_Å": 1.62}}, "hydrogen_bonds": {"the face's O–H to its O": {"for_each_molecule": 0.2, "mean_Å": 1.59}, "its O–H to the face's O": {"for_each_molecule": 0.2, "mean_Å": 1.89}}, "share_of_the_face_hidden_from_above": 0.88, "widest_opening_from_above_Å": 2.2, "widest_opening_with_one_missing_Å": 2.9, "face's_protons_left_in_the_cell": {"O–H": 1}, "loss_by_heat": {"equation": "C₄H₁₀O₃P* + H* → BuPO₃H₂", "doubts": ["Some of these results are doubtful; see the notes after them."], "note": "In r²SCAN+rVV10 its top is crossed far faster than this, and the rate is set by the escape of what leaves.", "reaction_energy_with_the_by_product_in_the_gas_eV": {"r²SCAN+rVV10": 3.76, "rev-vdW-DF2": 3.46, "optB88-vdW": 3.73, "HSE06-D3(BJ)": 3.72, "ωB97M-V": 3.72, "spread": "0.30 eV (8%)"}, "vibrations": "calculated", "notes_on_the_results": {"doubts": ["The layer is crowded, in that its weakest molecule gains 0.4 eV less than a lone one in r²SCAN+rVV10. Any one molecule's loss can relieve that, so a fast loss may only thin the layer.", "At the end of the path of C₄H₁₀O₃P* + H* → BuPO₃H₂, what should leave has given a proton away, and is still bonded to the face's Si. So that state isn't the equation's products, and no energy is given for those on the surface."]}}, "loss_by_H₂O": {"equation": "C₄H₁₀O₃P* + H₂O → BuPO₃H₂ + OH*", "doubts": ["Some of these results are doubtful; see the notes after them."], "vibrations": "calculated", "notes_on_the_results": {"doubts": ["One of its bonds parts where no saddle was located, so its saddle is that of another stage.", "The layer is crowded, in that its weakest molecule gains 0.4 eV less than a lone one in r²SCAN+rVV10. Any one molecule's loss can relieve that, so a fast loss may only thin the layer."]}}}}, "precursor_on_a_full_layer": {"oxidised Cu": {"not_searched": ["The layer leaves no site for exchange of its Cl with the face's O–H."], "whole_molecule": {"held_by": "no bond or hydrogen bond, going by distances", "shortest_distances_Å": {"its Hf to an inhibitor's H": 2.82}, "height_of_its_Hf_above_the_undisturbed_layer's_highest_heavy_atom_Å": 3.4, "bader_charge_of_the_bound_molecule_e": 0.0, "binding_energy_eV": {"r²SCAN+rVV10": -0.32, "rev-vdW-DF2": -0.27, "optB88-vdW": -0.42, "HSE06-D3(BJ)": -0.37, "spread": "0.15 eV (47%)"}, "vibrations": "estimated", "desorption": {"log10_rate_constant_per_second": {"r²SCAN+rVV10": ["at once", "at once", "at once"], "rev-vdW-DF2": ["at once", "at once", "at once"], "optB88-vdW": [12.8, "at once", "at once"], "HSE06-D3(BJ)": ["at once", "at once", "at once"]}}}}, "SiO₂": {"doubts": ["Some of these results are doubtful; see the notes after them."], "whole_molecule": {"held_by": "bonding of its Hf to an inhibitor's O and hydrogen bonding of its Cl to an inhibitor's H", "shortest_distances_Å": {"its Cl to an inhibitor's H": 2.11, "its Hf to an inhibitor's O": 2.06}, "height_of_its_Hf_above_the_undisturbed_layer's_highest_heavy_atom_Å": -3.4, "bader_charge_of_the_bound_molecule_e": -0.12, "binding_energy_eV": {"r²SCAN+rVV10": -2.01, "rev-vdW-DF2": -1.62, "optB88-vdW": -1.96, "HSE06-D3(BJ)": -2.02, "ωB97M-V": -2.24, "spread": "0.62 eV (31%)"}, "vibrations": "estimated", "desorption": {"log10_prefactor_per_second_at_250_C": 17.2, "log10_rate_constant_per_second": {"r²SCAN+rVV10": [-6.1, -1.7, 1.4], "rev-vdW-DF2": [-1.5, 2.1, 4.5], "optB88-vdW": [-5.5, -1.2, 1.8], "HSE06-D3(BJ)": [-6.2, -1.7, 1.3], "ωB97M-V": [-8.8, -3.8, -0.5], "spread": [7.3, 5.9, 5.0]}}}, "other_reactions": [{"equation": "O–H* + HfCl₄ → O–HfCl₃* + HCl", "doubts": ["Some of these results are doubtful; see the notes after them."], "r²SCAN+rVV10": {"reaction_energy_with_the_by_product_in_the_gas_eV": -0.07}, "notes_on_the_results": {"doubts": ["Its saddle wasn't followed down to the reactants and the products.", "In DFT its products didn't keep the equation's bonds while they lay together on the surface, so only their energy apart is given.", "Other bonds changed too, or an inhibitor was pushed up, and the energies include that."]}}], "notes_on_the_results": {"doubts": ["A proton of the surface has already moved in the bound state, from which no path was searched, so a barrier from it is an upper limit, and a rate that waits on it a lower one.", "Other bonds changed too, or an inhibitor was pushed up, and the energies include that."]}}}, "precursor_on_a_layer_with_one_molecule_missing": {"oxidised Cu": {"not_searched": ["The products of scission of its Hf–Cl bond didn't keep their bonds as DFT relaxed them."], "whole_molecule": {"held_by": "no bond or hydrogen bond, going by distances", "shortest_distances_Å": {"its Cl to an inhibitor's H": 2.82}, "height_of_its_Hf_above_the_undisturbed_layer's_highest_heavy_atom_Å": 0.9, "bader_charge_of_the_bound_molecule_e": 0.01, "binding_energy_eV": {"r²SCAN+rVV10": -0.5, "rev-vdW-DF2": -0.44, "optB88-vdW": -0.69, "HSE06-D3(BJ)": -0.6, "spread": "0.25 eV (50%)"}, "vibrations": "estimated", "desorption": {"log10_prefactor_per_second_at_250_C": 16.5, "log10_rate_constant_per_second": {"r²SCAN+rVV10": [11.8, 12.8, "at once"], "rev-vdW-DF2": [12.6, "at once", "at once"], "optB88-vdW": [9.6, 10.9, 11.8], "HSE06-D3(BJ)": [10.6, 11.8, 12.5], "spread": [3.0, null, null]}}}, "notes_on_the_results": {"doubts": ["The search met a form of the layer that lies 0.23 eV below the one that it was given, and its energies count from that."]}}, "SiO₂": {"whole_molecule": {"held_by": "bonding of its Hf to an inhibitor's O, hydrogen bonding of its Cl to an inhibitor's H and hydrogen bonding of its Cl to the face's H", "shortest_distances_Å": {"its Cl to an inhibitor's H": 2.13, "its Hf to an inhibitor's O": 2.1}, "height_of_its_Hf_above_the_undisturbed_layer's_highest_heavy_atom_Å": -3.0, "bader_charge_of_the_bound_molecule_e": -0.1, "binding_energy_eV": {"r²SCAN+rVV10": -2.31, "rev-vdW-DF2": -1.99, "optB88-vdW": -2.47, "HSE06-D3(BJ)": -2.4, "ωB97M-V": -2.63, "spread": "0.64 eV (28%)"}, "vibrations": "estimated", "desorption": {"log10_prefactor_per_second_at_250_C": 18.0, "log10_rate_constant_per_second": {"r²SCAN+rVV10": [-9.6, -4.3, -0.8], "rev-vdW-DF2": [-5.8, -1.3, 1.8], "optB88-vdW": [-11.6, -5.9, -2.1], "HSE06-D3(BJ)": [-10.7, -5.2, -1.5], "ωB97M-V": [-13.4, -7.4, -3.3], "spread": [7.6, 6.1, 5.1]}}}, "other_reactions": [{"equation": "O–H* + HfCl₄ → O–HfCl₃* + HCl", "r²SCAN+rVV10": {"reaction_energy_with_the_by_product_in_the_gas_eV": -0.95}}]}}, "comparison": {"about": "These are calculated steps on ideal slabs, and no forecast of whether or where a film grows, even where the methods agree. A rule that we built on such steps called 22 of 50 published cases of selective deposition rightly (44%), where always saying “no selectivity” gets 25. What follows comes from the same states as the rates above. The precursor's uptake is how often an empty site gains it for at least a second. Where the bound molecule stays that long, every collision is assumed to count, less any that a calculated saddle before that state turns back. Otherwise it's the collisions times the chance of its likeliest reaction that leaves its central atom there. It has a range where a product can fall back or carry that atom off, or where the whole molecule, if it ignored its neighbours, would fill most sites but leaves within a second, as the further step that uses that state up takes a second or no time. Where r²SCAN+rVV10 has a by-product leave within that second, its calculated exit is the further step, and gives no range. By our own criterion the inhibitor stays where a lone molecule takes the layer's form within 100 s at 100 Pa, and then can't return to the gas within a second. A form that loses an H to a metal, or an acidic one to a bare metallic nitride's N or a metal's adsorbed O (whose hop to the metal is assumed), stays instead unless it's over 0.2 eV uphill in free energy, with that H adsorbed or gone as H₂ at 0.1 Pa, and always where we lack the H's energy. The layer is then taken to be complete, unless heat removes one of its molecules, or takes one over the top of a scission on a metal (other than a β hydrogen's), within a second, which may only thin it, and the precursor then has no rate. Nor has it where a form that wouldn't last crosses such a top, or loses one of two fragments other than H, sooner than it returns to the gas. Otherwise, where no form stays the surface is taken to be clean, though a few molecules may still break there, and where only another form does, whose layer wasn't calculated, the precursor has no rate. A layer is full by our own cut-off on what a further molecule gains, and a missing molecule's site is as it was before the inhibitor came. Further bonds, cross-links and reactions of a molecule's leftover ligands are left out, and only a few sorts of loss were searched. A form that has given off a by-product is assumed not to return, though on a hydroxylated oxide it might, by taking a neighbouring OH's proton.", "the_inhibitor's_fate": {"oxidised Cu": {"note": "These leave out its decomposition, which has no calculated rate.", "r²SCAN+rVV10": ["stays", "stays", "stays"], "rev-vdW-DF2": ["stays", "stays", "stays"], "optB88-vdW": ["stays", "stays", "stays"], "HSE06-D3(BJ)": ["stays", "stays", "stays"]}, "SiO₂": {"r²SCAN+rVV10": ["stays", "stays", "stays"], "rev-vdW-DF2": ["stays", "stays", "stays"], "optB88-vdW": ["stays", "stays", "stays"], "HSE06-D3(BJ)": ["stays", "stays", "stays"], "ωB97M-V": ["stays", "stays", "stays"]}}, "log10_of_the_precursor's_uptake_on_oxidised Cu_over_that_on_SiO₂": {"without the inhibitor": {"r²SCAN+rVV10": [0.0, 0.0, 0.0], "rev-vdW-DF2": [0.0, 0.3, 0.7], "optB88-vdW": [0.0, 0.0, 0.0], "HSE06-D3(BJ)": [0.0, 0.0, 0.0], "spread": [0.0, 0.3, 0.7]}}, "at_250_C": {"the inhibitor": "By r²SCAN+rVV10, on oxidised Cu the inhibitor stays, and on SiO₂ it stays. On oxidised Cu no rate is given for the layer's loss by heat.", "without the inhibitor": "By r²SCAN+rVV10, on oxidised Cu the precursor is taken up by reacting (O–H* + HfCl₄ → O–HfCl₃* + HCl), at about 10^4 s⁻¹. On SiO₂ the precursor is taken up by reacting (O–H* + HfCl₄ → O–HfCl₃* + HCl), at about 10^4 s⁻¹. Its calculated uptake is within tenfold on the two by all 4 methods. It's over 1 s⁻¹ on both by all 4 methods."}}, "run_times": {"about": "Measured hours of all the calculations that this pair draws on, most of which other records share. A card is a GPU.", "programs": ["dft", "dft", "PET-MAD-S 1.6.0", "simple-dftd3 1.7"], "r²SCAN+rVV10": {"core_hours": 789.88}, "rev-vdW-DF2": {"core_hours": 49.81}, "optB88-vdW": {"core_hours": 45.93}, "HSE06-D3(BJ)": {"core_hours": 112.59, "card_hours": 0.47}, "ωB97M-V": {"core_hours": 3.66, "card_hours": 0.49}, "searches, and other runs": {"core_hours": 879.7, "card_hours": 0.33}}}